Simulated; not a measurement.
{"material": "amorphous Ti₀.₆P₀.₄O₂.₂ on 4H-SiC", "family": "amorphous insulators on GaN and silicon carbide", "design": {"channel": "4H-SiC", "host": "Ti", "guest": "P", "share": 0.4, "nitrogen": 0}, "what": "one periodic stack of amorphous Ti₀.₆P₀.₄O₂.₂ and 4H-SiC(0001), with two interfaces", "formula": "Ti18C120H24O78P12Si120", "method": "Quenched from the melt with the learned potential PET-MAD, and partly relaxed in r²SCAN with the channel's inner planes held. The barriers use this stack's line-up, HSE06 edges for the channel, and dielectric-dependent PBE0 edges for the vibrating glass. The channel is two mirrored halves, whose backs are capped with hydrogen and face each other across a gap.", "check_against_measurements": {"summary": "Barriers for holes were compared with 18 photoemission values from three groups, mostly of simple oxides on GaN. A change of insulator within one group's values was 0.63 eV off, against 1.03 eV for predicting no change, but among the metal oxides alone it was hardly better than predicting no change. Barriers for electrons failed the same check (1.6 eV off, no better than no change), and oxynitrides, the interface's own dipole and the other properties are unchecked.", "properties": {"barrier for holes": {"bar": "missed, with an error in a change of 0.63 eV, where 0.5 was allowed and predicting no change gives 1.03", "least_change_taken_as_resolved": "0.65 eV"}}, "failed": {"barrier for electrons": "an error in a change of 1.63 eV, against a bar of 0.50 and 1.60 for predicting no change"}}, "known_limit": "Against 12 measured cases on GaN and SiC, ten of this method's conduction edges were within about 0.8 eV, as often high as low. MgO's was about 3 eV too low, and that of an oxide of Al and Ti 1.5 eV too high. So a change in the barrier for electrons between insulators was no better than predicting none.", "caveats": ["By our own rule, a cell is partly crystallised if its cations' strongest Bragg peak is over half a perfect crystal's. Glassy ones have 0.15 to 0.4 of it, and some lie between.", "The hybrid's gaps of these glasses can miss those of real films by about 2 eV either way. Silica's is 9.9 eV against a measured 8.9 (Afanas'ev and Stesmans, 2000), and MgO's barriers on GaN are 2.3 eV for holes and 0.1 for electrons, against a measured 1.2 and 2.8 (Supardan and colleagues, 2019)."], "quench_ps": 13.8, "partly_crystallised": false, "strongest_bragg_peak_of_the_cations": 0.255, "barriers_ev": {"electrons": 0.114, "holes": 2.67}, "r2scan_gap_at_one_k_point_ev": 1.699, "largest_force_left_ev_angstrom": 0.149, "structure_from_learned_potential": {"lattice_angstrom": [[9.228, 5.328, 0.0], [-9.228, 5.328, 0.0], [0.0, 0.0, 45.763]], "sites_fractional": [["Si", 0.003, 0.5045, 0.5982], ["Si", 0.1619, 0.8296, 0.5993], ["Si", 0.0026, 0.9987, 0.5996], ["Si", 0.1636, 0.3308, 0.5988], ["Si", 0.3309, 0.6714, 0.5986], ["Si", 0.3295, 0.1688, 0.6004], ["Si", 0.5044, 0.5018, 0.5994], ["Si", 0.658, 0.8284, 0.6001], ["Si", 0.5029, 0.0061, 0.5972], ["Si", 0.6672, 0.3333, 0.5965], ["Si", 0.833, 0.6701, 0.5986], ["Si", 0.8312, 0.168, 0.5974], ["C", 0.1668, 0.6686, 0.5838], ["C", 0.3316, 0.0014, 0.5868], ["C", 0.1653, 0.1664, 0.5847], ["C", 0.3335, 0.5015, 0.5869], ["C", 0.4985, 0.8365, 0.5848], ["C", 0.4983, 0.3319, 0.5855], ["C", 0.6665, 0.6686, 0.5847], ["C", 0.8314, 0.9981, 0.5873], ["C", 0.6676, 0.1684, 0.5826], ["C", 0.8334, 0.5023, 0.5853], ["C", 0.9993, 0.8336, 0.5846], ["C", 0.999, 0.3341, 0.5852], ["Si", 0.1668, 0.6672, 0.5434], ["Si", 0.3326, 0.0002, 0.5445], ["Si", 0.1665, 0.1663, 0.5439], ["Si", 0.3334, 0.5002, 0.5445], ["Si", 0.4997, 0.8338, 0.5437], ["Si", 0.4991, 0.3328, 0.544], ["Si", 0.6667, 0.6673, 0.5438], ["Si", 0.8329, 0.9991, 0.5446], ["Si", 0.6668, 0.1668, 0.5425], ["Si", 0.8335, 0.5008, 0.5438], ["Si", 0.9998, 0.8334, 0.5438], ["Si", 0.9999, 0.3334, 0.5438], ["C", 0.1667, 0.5, 0.5302], ["C", 0.3333, 0.8333, 0.5302], ["C", 0.1667, 1.0, 0.5302], ["C", 0.3333, 0.3333, 0.5302], ["C", 0.5, 0.6667, 0.5302], ["C", 0.5, 0.1667, 0.5302], ["C", 0.6667, 0.5, 0.5302], ["C", 0.8333, 0.8333, 0.5302], ["C", 0.6667, 1.0, 0.5302], ["C", 0.8333, 0.3333, 0.5302], ["C", 0.0, 0.6667, 0.5302], ["C", 0.0, 0.1667, 0.5302], ["Si", 0.1667, 0.5, 0.4888], ["Si", 0.3333, 0.8333, 0.4888], ["Si", 0.1667, 1.0, 0.4888], ["Si", 0.3333, 0.3333, 0.4888], ["Si", 0.5, 0.6667, 0.4888], ["Si", 0.5, 0.1667, 0.4888], ["Si", 0.6667, 0.5, 0.4888], ["Si", 0.8333, 0.8333, 0.4888], ["Si", 0.6667, 1.0, 0.4888], ["Si", 0.8333, 0.3333, 0.4888], ["Si", 0.0, 0.6667, 0.4888], ["Si", 0.0, 0.1667, 0.4888], ["C", 0.1667, 0.6667, 0.475], ["C", 0.3333, 0.0, 0.475], ["C", 0.1667, 0.1667, 0.475], ["C", 0.3333, 0.5, 0.475], ["C", 0.5, 0.8333, 0.475], ["C", 0.5, 0.3333, 0.475], ["C", 0.6667, 0.6667, 0.475], ["C", 0.8333, 0.0, 0.475], ["C", 0.6667, 0.1667, 0.475], ["C", 0.8333, 0.5, 0.475], ["C", 0.0, 0.8333, 0.475], ["C", 0.0, 0.3333, 0.475], ["Si", 0.1667, 0.6667, 0.4338], ["Si", 0.3333, 0.0, 0.4338], ["Si", 0.1667, 0.1667, 0.4338], ["Si", 0.3333, 0.5, 0.4338], ["Si", 0.5, 0.8333, 0.4338], ["Si", 0.5, 0.3333, 0.4338], ["Si", 0.6667, 0.6667, 0.4338], ["Si", 0.8333, 0.0, 0.4338], ["Si", 0.6667, 0.1667, 0.4338], ["Si", 0.8333, 0.5, 0.4338], ["Si", 0.0, 0.8333, 0.4338], ["Si", 0.0, 0.3333, 0.4338], ["C", 1.0, 0.5, 0.4201], ["C", 0.1667, 0.8333, 0.4201], ["C", 0.0, 0.0, 0.4201], ["C", 0.1667, 0.3333, 0.4201], ["C", 0.3333, 0.6667, 0.4201], ["C", 0.3333, 0.1667, 0.4201], ["C", 0.5, 0.5, 0.4201], ["C", 0.6667, 0.8333, 0.4201], ["C", 0.5, 1.0, 0.4201], ["C", 0.6667, 0.3333, 0.4201], ["C", 0.8333, 0.6667, 0.4201], ["C", 0.8333, 0.1667, 0.4201], ["Si", 1.0, 0.5, 0.3787], ["Si", 0.1667, 0.8333, 0.3787], ["Si", 0.0, 0.0, 0.3787], ["Si", 0.1667, 0.3333, 0.3787], ["Si", 0.3333, 0.6667, 0.3787], ["Si", 0.3333, 0.1667, 0.3787], ["Si", 0.5, 0.5, 0.3787], ["Si", 0.6667, 0.8333, 0.3787], ["Si", 0.5, 1.0, 0.3787], ["Si", 0.6667, 0.3333, 0.3787], ["Si", 0.8333, 0.6667, 0.3787], ["Si", 0.8333, 0.1667, 0.3787], ["C", 0.1667, 0.6667, 0.365], ["C", 0.3333, 0.0, 0.365], ["C", 0.1667, 0.1667, 0.365], ["C", 0.3333, 0.5, 0.365], ["C", 0.5, 0.8333, 0.365], ["C", 0.5, 0.3333, 0.365], ["C", 0.6667, 0.6667, 0.365], ["C", 0.8333, 0.0, 0.365], ["C", 0.6667, 0.1667, 0.365], ["C", 0.8333, 0.5, 0.365], ["C", 0.0, 0.8333, 0.365], ["C", 0.0, 0.3333, 0.365], ["H", 0.1667, 0.6667, 0.3416], ["H", 0.3333, 0.0, 0.3416], ["H", 0.1667, 0.1667, 0.3416], ["H", 0.3333, 0.5, 0.3416], ["H", 0.5, 0.8333, 0.3416], ["H", 0.5, 0.3333, 0.3416], ["H", 0.6667, 0.6667, 0.3416], ["H", 0.8333, 0.0, 0.3416], ["H", 0.6667, 0.1667, 0.3416], ["H", 0.8333, 0.5, 0.3416], ["H", 0.0, 0.8333, 0.3416], ["H", 0.0, 0.3333, 0.3416], ["Si", 0.0063, 0.5054, 0.9973], ["Si", 0.1707, 0.8392, 0.9982], ["Si", 0.993, 0.9944, 0.0022], ["Si", 0.1675, 0.3338, 0.0007], ["Si", 0.3326, 0.6707, 0.0003], ["Si", 0.3276, 0.1686, 0.0007], ["Si", 0.4992, 0.5032, 0.0014], ["Si", 0.6654, 0.8363, 0.0009], ["Si", 0.4971, 0.0032, 0.9983], ["Si", 0.6651, 0.3365, 0.9978], ["Si", 0.8321, 0.6675, 0.9991], ["Si", 0.8341, 0.1673, 0.0001], ["C", 0.1668, 0.6711, 0.0134], ["C", 0.333, 0.005, 0.0135], ["C", 0.1619, 0.1658, 0.0143], ["C", 0.3316, 0.5016, 0.0138], ["C", 0.499, 0.837, 0.0134], ["C", 0.4978, 0.3337, 0.0134], ["C", 0.6669, 0.6695, 0.0141], ["C", 0.8308, 0.0014, 0.0154], ["C", 0.6666, 0.1698, 0.0118], ["C", 0.8349, 0.5006, 0.0119], ["C", 0.0003, 0.8311, 0.0133], ["C", 0.0014, 0.3362, 0.0124], ["Si", 0.1662, 0.6676, 0.0545], ["Si", 0.3333, 0.0007, 0.0547], ["Si", 0.1659, 0.1666, 0.0555], ["Si", 0.3328, 0.5003, 0.0552], ["Si", 0.4997, 0.8343, 0.0548], ["Si", 0.4999, 0.333, 0.0549], ["Si", 0.6671, 0.6674, 0.0551], ["Si", 0.8326, 0.0002, 0.0557], ["Si", 0.6664, 0.1673, 0.0541], ["Si", 0.834, 0.5001, 0.054], ["Si", 0.0001, 0.8321, 0.0548], ["Si", 0.0003, 0.3342, 0.0545], ["C", 0.1667, 0.5, 0.0687], ["C", 0.3333, 0.8333, 0.0687], ["C", 0.1667, 1.0, 0.0687], ["C", 0.3333, 0.3333, 0.0687], ["C", 0.5, 0.6667, 0.0687], ["C", 0.5, 0.1667, 0.0687], ["C", 0.6667, 0.5, 0.0687], ["C", 0.8333, 0.8333, 0.0687], ["C", 0.6667, 1.0, 0.0687], ["C", 0.8333, 0.3333, 0.0687], ["C", 0.0, 0.6667, 0.0687], ["C", 0.0, 0.1667, 0.0687], ["Si", 0.1667, 0.5, 0.11], ["Si", 0.3333, 0.8333, 0.11], ["Si", 0.1667, 1.0, 0.11], ["Si", 0.3333, 0.3333, 0.11], ["Si", 0.5, 0.6667, 0.11], ["Si", 0.5, 0.1667, 0.11], ["Si", 0.6667, 0.5, 0.11], ["Si", 0.8333, 0.8333, 0.11], ["Si", 0.6667, 1.0, 0.11], ["Si", 0.8333, 0.3333, 0.11], ["Si", 0.0, 0.6667, 0.11], ["Si", 0.0, 0.1667, 0.11], ["C", 0.1667, 0.6667, 0.1238], ["C", 0.3333, 0.0, 0.1238], ["C", 0.1667, 0.1667, 0.1238], ["C", 0.3333, 0.5, 0.1238], ["C", 0.5, 0.8333, 0.1238], ["C", 0.5, 0.3333, 0.1238], ["C", 0.6667, 0.6667, 0.1238], ["C", 0.8333, 0.0, 0.1238], ["C", 0.6667, 0.1667, 0.1238], ["C", 0.8333, 0.5, 0.1238], ["C", 0.0, 0.8333, 0.1238], ["C", 0.0, 0.3333, 0.1238], ["Si", 0.1667, 0.6667, 0.1651], ["Si", 0.3333, 0.0, 0.1651], ["Si", 0.1667, 0.1667, 0.1651], ["Si", 0.3333, 0.5, 0.1651], ["Si", 0.5, 0.8333, 0.1651], ["Si", 0.5, 0.3333, 0.1651], ["Si", 0.6667, 0.6667, 0.1651], ["Si", 0.8333, 0.0, 0.1651], ["Si", 0.6667, 0.1667, 0.1651], ["Si", 0.8333, 0.5, 0.1651], ["Si", 0.0, 0.8333, 0.1651], ["Si", 0.0, 0.3333, 0.1651], ["C", 1.0, 0.5, 0.1787], ["C", 0.1667, 0.8333, 0.1787], ["C", 0.0, 0.0, 0.1787], ["C", 0.1667, 0.3333, 0.1787], ["C", 0.3333, 0.6667, 0.1787], ["C", 0.3333, 0.1667, 0.1787], ["C", 0.5, 0.5, 0.1787], ["C", 0.6667, 0.8333, 0.1787], ["C", 0.5, 1.0, 0.1787], ["C", 0.6667, 0.3333, 0.1787], ["C", 0.8333, 0.6667, 0.1787], ["C", 0.8333, 0.1667, 0.1787], ["Si", 1.0, 0.5, 0.2201], ["Si", 0.1667, 0.8333, 0.2201], ["Si", 0.0, 0.0, 0.2201], ["Si", 0.1667, 0.3333, 0.2201], ["Si", 0.3333, 0.6667, 0.2201], ["Si", 0.3333, 0.1667, 0.2201], ["Si", 0.5, 0.5, 0.2201], ["Si", 0.6667, 0.8333, 0.2201], ["Si", 0.5, 1.0, 0.2201], ["Si", 0.6667, 0.3333, 0.2201], ["Si", 0.8333, 0.6667, 0.2201], ["Si", 0.8333, 0.1667, 0.2201], ["C", 0.1667, 0.6667, 0.2339], ["C", 0.3333, 0.0, 0.2339], ["C", 0.1667, 0.1667, 0.2339], ["C", 0.3333, 0.5, 0.2339], ["C", 0.5, 0.8333, 0.2339], ["C", 0.5, 0.3333, 0.2339], ["C", 0.6667, 0.6667, 0.2339], ["C", 0.8333, 0.0, 0.2339], ["C", 0.6667, 0.1667, 0.2339], ["C", 0.8333, 0.5, 0.2339], ["C", 0.0, 0.8333, 0.2339], ["C", 0.0, 0.3333, 0.2339], ["H", 0.1667, 0.6667, 0.2572], ["H", 0.3333, 0.0, 0.2572], ["H", 0.1667, 0.1667, 0.2572], ["H", 0.3333, 0.5, 0.2572], ["H", 0.5, 0.8333, 0.2572], ["H", 0.5, 0.3333, 0.2572], ["H", 0.6667, 0.6667, 0.2572], ["H", 0.8333, 0.0, 0.2572], ["H", 0.6667, 0.1667, 0.2572], ["H", 0.8333, 0.5, 0.2572], ["H", 0.0, 0.8333, 0.2572], ["H", 0.0, 0.3333, 0.2572], ["O", 0.2792, 0.3338, 0.6874], ["Ti", 0.1738, 0.0962, 0.8935], ["Ti", 0.8342, 0.9975, 0.9471], ["O", 0.6545, 0.3534, 0.9621], ["O", 0.5549, 0.5476, 0.8514], ["O", 0.6187, 0.8022, 0.6348], ["O", 0.2842, 0.6222, 0.6855], ["O", 0.4171, 0.5822, 0.8093], ["Ti", 0.636, 0.5887, 0.7567], ["O", 0.6683, 0.7817, 0.8236], ["O", 0.0858, 0.1258, 0.9271], ["O", 0.7642, 0.0049, 0.7827], ["O", 0.8331, 0.6799, 0.6346], ["O", 0.6197, 0.9923, 0.739], ["Ti", 0.4866, 0.9998, 0.7144], ["Ti", 0.1966, 0.5936, 0.9354], ["O", 0.87, 0.0259, 0.7331], ["Ti", 0.3246, 0.4961, 0.7107], ["O", 0.5164, 0.9309, 0.8137], ["O", 0.6744, 0.1875, 0.6789], ["O", 0.1235, 0.4034, 0.7259], ["P", 0.9841, 0.3597, 0.7093], ["O", 0.3006, 0.5116, 0.8613], ["O", 0.1398, 0.3098, 0.8151], ["P", 0.247, 0.7751, 0.7542], ["O", 0.8067, 0.1736, 0.6337], ["O", 0.6771, 0.8526, 0.9649], ["O", 0.6614, 0.9917, 0.8618], ["O", 0.6624, 0.4459, 0.6833], ["O", 0.969, 0.9738, 0.9672], ["P", 0.7231, 0.9445, 0.752], ["O", 0.2924, 0.0377, 0.9074], ["Ti", 0.1358, 0.6383, 0.6632], ["O", 0.9989, 0.7842, 0.8034], ["O", 0.0677, 0.7398, 0.6834], ["O", 0.0227, 0.5099, 0.8978], ["O", 0.5989, 0.5396, 0.9092], ["P", 0.6163, 0.9257, 0.893], ["O", 0.1419, 0.8103, 0.6345], ["O", 0.9113, 0.0928, 0.8336], ["O", 0.1928, 0.8605, 0.9629], ["O", 0.5197, 0.9719, 0.9072], ["Ti", 0.98, 0.824, 0.6634], ["P", 0.23, 0.2399, 0.9434], ["O", 0.0023, 0.464, 0.6851], ["Ti", 0.474, 0.7506, 0.6648], ["O", 0.1476, 0.3066, 0.6344], ["P", 0.9977, 0.8011, 0.7689], ["Ti", 0.1827, 0.1979, 0.6599], ["O", 0.0797, 0.7114, 0.7581], ["O", 0.5185, 0.626, 0.6851], ["O", 0.0386, 0.6968, 0.8594], ["O", 0.0215, 0.518, 0.633], ["Ti", 0.6769, 0.3409, 0.7133], ["O", 0.5306, 0.5043, 0.634], ["Ti", 0.659, 0.5932, 0.6658], ["P", 0.563, 0.6111, 0.8219], ["O", 0.1841, 0.3289, 0.9632], ["Ti", 0.4526, 0.5606, 0.8918], ["O", 0.0345, 0.5118, 0.9619], ["P", 0.89, 0.0439, 0.6984], ["P", 0.6725, 0.1777, 0.6466], ["O", 0.4504, 0.5129, 0.7384], ["Ti", 0.3413, 0.9324, 0.9332], ["O", 0.3141, 0.1784, 0.6363], ["O", 0.3262, 0.3024, 0.9168], ["O", 0.6591, 0.4445, 0.7417], ["O", 0.0569, 0.9394, 0.8712], ["O", 0.075, 0.9497, 0.7581], ["O", 0.4825, 0.0054, 0.9631], ["O", 0.3001, 0.1739, 0.9639], ["O", 0.6555, 0.7831, 0.7494], ["O", 0.3084, 0.5343, 0.9159], ["O", 0.849, 0.3286, 0.7266], ["Ti", 0.0992, 0.8899, 0.836], ["O", 0.3253, 0.69, 0.6342], ["O", 0.6729, 0.3118, 0.6326], ["O", 0.3007, 0.8837, 0.7287], ["O", 0.8199, 0.7453, 0.6843], ["O", 0.4673, 0.9, 0.6816], ["O", 0.1481, 0.2104, 0.8637], ["O", 0.2475, 0.757, 0.9155], ["O", 0.3289, 0.671, 0.9649], ["Ti", 0.7111, 0.9675, 0.8243], ["O", 0.2961, 0.9422, 0.8326], ["O", 0.5357, 0.0418, 0.6332], ["O", 0.8424, 0.1537, 0.9641], ["O", 0.2642, 0.7028, 0.8206], ["O", 0.8442, 0.7012, 0.7583], ["O", 0.6245, 0.5585, 0.7972], ["O", 0.1198, 0.0622, 0.8195], ["O", 0.021, 0.996, 0.6352], ["O", 0.8098, 0.6565, 0.9632], ["O", 0.9513, 0.2126, 0.6927], ["P", 0.0783, 0.1697, 0.8332], ["O", 0.5023, 0.504, 0.9657], ["O", 0.7514, 0.9565, 0.6834], ["Ti", 0.6496, 0.5104, 0.9452], ["Ti", 0.236, 0.5089, 0.8279], ["O", 0.3159, 0.8855, 0.7813], ["O", 0.0237, 0.0314, 0.6882], ["O", 0.5039, 0.1751, 0.7181], ["O", 0.291, 0.6651, 0.7526], ["P", 0.0332, 0.56, 0.8675], ["P", 0.3536, 0.8621, 0.8135], ["O", 0.0339, 0.4685, 0.8429], ["O", 0.542, 0.7597, 0.8886], ["O", 0.7626, 0.9752, 0.9087]]}, "structure_after_r2scan": {"lattice_angstrom": [[9.228, 5.328, 0.0], [-9.228, 5.328, 0.0], [0.0, 0.0, 45.763]], "sites_fractional": [["Si", 0.0027, 0.5024, 0.5984], ["Si", 0.1622, 0.8282, 0.5994], ["Si", 0.0026, 0.9971, 0.6001], ["Si", 0.1642, 0.3297, 0.5993], ["Si", 0.3304, 0.6691, 0.5985], ["Si", 0.3297, 0.1677, 0.6006], ["Si", 0.5053, 0.5007, 0.6], ["Si", 0.6591, 0.8272, 0.6], ["Si", 0.5022, 0.0038, 0.5972], ["Si", 0.6673, 0.3315, 0.5969], ["Si", 0.8333, 0.6681, 0.5986], ["Si", 0.8317, 0.1661, 0.5974], ["C", 0.1663, 0.6667, 0.5839], ["C", 0.3316, 0.0003, 0.587], ["C", 0.1654, 0.1655, 0.5851], ["C", 0.3341, 0.5, 0.5871], ["C", 0.4985, 0.8349, 0.585], ["C", 0.4989, 0.3311, 0.5859], ["C", 0.6668, 0.6671, 0.5849], ["C", 0.8319, 0.997, 0.5874], ["C", 0.6676, 0.1668, 0.5829], ["C", 0.8332, 0.5002, 0.5855], ["C", 0.9993, 0.8323, 0.5848], ["C", 0.9994, 0.3326, 0.5855], ["Si", 0.1666, 0.6668, 0.5435], ["Si", 0.3325, 0.0, 0.5445], ["Si", 0.1665, 0.1662, 0.5441], ["Si", 0.3335, 0.4998, 0.5447], ["Si", 0.4997, 0.8335, 0.5438], ["Si", 0.4993, 0.3327, 0.5442], ["Si", 0.6668, 0.667, 0.544], ["Si", 0.8331, 0.9988, 0.5446], ["Si", 0.6668, 0.1666, 0.5427], ["Si", 0.8334, 0.5004, 0.5439], ["Si", 0.9998, 0.8332, 0.5439], ["Si", 0.0001, 0.3332, 0.5439], ["C", 0.1667, 0.5, 0.5302], ["C", 0.3333, 0.8333, 0.5302], ["C", 0.1667, 1.0, 0.5302], ["C", 0.3333, 0.3333, 0.5302], ["C", 0.5, 0.6667, 0.5302], ["C", 0.5, 0.1667, 0.5302], ["C", 0.6667, 0.5, 0.5302], ["C", 0.8333, 0.8333, 0.5302], ["C", 0.6667, 1.0, 0.5302], ["C", 0.8333, 0.3333, 0.5302], ["C", 0.0, 0.6667, 0.5302], ["C", 0.0, 0.1667, 0.5302], ["Si", 0.1667, 0.5, 0.4888], ["Si", 0.3333, 0.8333, 0.4888], ["Si", 0.1667, 1.0, 0.4888], ["Si", 0.3333, 0.3333, 0.4888], ["Si", 0.5, 0.6667, 0.4888], ["Si", 0.5, 0.1667, 0.4888], ["Si", 0.6667, 0.5, 0.4888], ["Si", 0.8333, 0.8333, 0.4888], ["Si", 0.6667, 1.0, 0.4888], ["Si", 0.8333, 0.3333, 0.4888], ["Si", 0.0, 0.6667, 0.4888], ["Si", 0.0, 0.1667, 0.4888], ["C", 0.1667, 0.6667, 0.475], ["C", 0.3333, 0.0, 0.475], ["C", 0.1667, 0.1667, 0.475], ["C", 0.3333, 0.5, 0.475], ["C", 0.5, 0.8333, 0.475], ["C", 0.5, 0.3333, 0.475], ["C", 0.6667, 0.6667, 0.475], ["C", 0.8333, 0.0, 0.475], ["C", 0.6667, 0.1667, 0.475], ["C", 0.8333, 0.5, 0.475], ["C", 0.0, 0.8333, 0.475], ["C", 0.0, 0.3333, 0.475], ["Si", 0.1667, 0.6667, 0.4338], ["Si", 0.3333, 0.0, 0.4338], ["Si", 0.1667, 0.1667, 0.4338], ["Si", 0.3333, 0.5, 0.4338], ["Si", 0.5, 0.8333, 0.4338], ["Si", 0.5, 0.3333, 0.4338], ["Si", 0.6667, 0.6667, 0.4338], ["Si", 0.8333, 0.0, 0.4338], ["Si", 0.6667, 0.1667, 0.4338], ["Si", 0.8333, 0.5, 0.4338], ["Si", 0.0, 0.8333, 0.4338], ["Si", 0.0, 0.3333, 0.4338], ["C", 1.0, 0.5, 0.4201], ["C", 0.1667, 0.8333, 0.4201], ["C", 0.0, 0.0, 0.4201], ["C", 0.1667, 0.3333, 0.4201], ["C", 0.3333, 0.6667, 0.4201], ["C", 0.3333, 0.1667, 0.4201], ["C", 0.5, 0.5, 0.4201], ["C", 0.6667, 0.8333, 0.4201], ["C", 0.5, 1.0, 0.4201], ["C", 0.6667, 0.3333, 0.4201], ["C", 0.8333, 0.6667, 0.4201], ["C", 0.8333, 0.1667, 0.4201], ["Si", 1.0, 0.5, 0.3787], ["Si", 0.1667, 0.8333, 0.3787], ["Si", 0.0, 0.0, 0.3787], ["Si", 0.1667, 0.3333, 0.3787], ["Si", 0.3333, 0.6667, 0.3787], ["Si", 0.3333, 0.1667, 0.3787], ["Si", 0.5, 0.5, 0.3787], ["Si", 0.6667, 0.8333, 0.3787], ["Si", 0.5, 1.0, 0.3787], ["Si", 0.6667, 0.3333, 0.3787], ["Si", 0.8333, 0.6667, 0.3787], ["Si", 0.8333, 0.1667, 0.3787], ["C", 0.1667, 0.6667, 0.365], ["C", 0.3333, 0.0, 0.365], ["C", 0.1667, 0.1667, 0.365], ["C", 0.3333, 0.5, 0.365], ["C", 0.5, 0.8333, 0.365], ["C", 0.5, 0.3333, 0.365], ["C", 0.6667, 0.6667, 0.365], ["C", 0.8333, 0.0, 0.365], ["C", 0.6667, 0.1667, 0.365], ["C", 0.8333, 0.5, 0.365], ["C", 0.0, 0.8333, 0.365], ["C", 0.0, 0.3333, 0.365], ["H", 0.1667, 0.6667, 0.3416], ["H", 0.3333, 0.0, 0.3416], ["H", 0.1667, 0.1667, 0.3416], ["H", 0.3333, 0.5, 0.3416], ["H", 0.5, 0.8333, 0.3416], ["H", 0.5, 0.3333, 0.3416], ["H", 0.6667, 0.6667, 0.3416], ["H", 0.8333, 0.0, 0.3416], ["H", 0.6667, 0.1667, 0.3416], ["H", 0.8333, 0.5, 0.3416], ["H", 0.0, 0.8333, 0.3416], ["H", 0.0, 0.3333, 0.3416], ["Si", 0.0072, 0.503, 0.9976], ["Si", 0.1724, 0.8385, 0.9985], ["Si", 0.9938, 0.9942, 0.0017], ["Si", 0.1693, 0.3313, 0.9997], ["Si", 0.3332, 0.6695, 0.0001], ["Si", 0.3309, 0.1682, 0.0008], ["Si", 0.5016, 0.5024, 0.0016], ["Si", 0.665, 0.8336, 0.0017], ["Si", 0.4992, 0.0016, 0.9991], ["Si", 0.6667, 0.3351, 0.9987], ["Si", 0.8335, 0.6662, 0.9997], ["Si", 0.8338, 0.1656, 0.9999], ["C", 0.1676, 0.6697, 0.0134], ["C", 0.3349, 0.0043, 0.0136], ["C", 0.1635, 0.1644, 0.0138], ["C", 0.3326, 0.5003, 0.0132], ["C", 0.499, 0.8348, 0.0138], ["C", 0.4993, 0.3332, 0.0138], ["C", 0.6682, 0.6683, 0.0145], ["C", 0.8315, 0.0002, 0.0153], ["C", 0.6676, 0.1685, 0.0123], ["C", 0.8367, 0.4997, 0.0123], ["C", 0.0017, 0.8314, 0.0131], ["C", 0.0027, 0.3337, 0.012], ["Si", 0.1663, 0.6673, 0.0545], ["Si", 0.3336, 0.0007, 0.0548], ["Si", 0.1658, 0.1662, 0.0552], ["Si", 0.3327, 0.4999, 0.0549], ["Si", 0.4995, 0.8337, 0.055], ["Si", 0.5, 0.3328, 0.055], ["Si", 0.6672, 0.6671, 0.0553], ["Si", 0.8327, 0.0001, 0.0557], ["Si", 0.6667, 0.167, 0.0543], ["Si", 0.8345, 0.4999, 0.0542], ["Si", 0.0004, 0.8322, 0.0547], ["Si", 0.0006, 0.3335, 0.0543], ["C", 0.1667, 0.5, 0.0687], ["C", 0.3333, 0.8333, 0.0687], ["C", 0.1667, 1.0, 0.0687], ["C", 0.3333, 0.3333, 0.0687], ["C", 0.5, 0.6667, 0.0687], ["C", 0.5, 0.1667, 0.0687], ["C", 0.6667, 0.5, 0.0687], ["C", 0.8333, 0.8333, 0.0687], ["C", 0.6667, 1.0, 0.0687], ["C", 0.8333, 0.3333, 0.0687], ["C", 0.0, 0.6667, 0.0687], ["C", 0.0, 0.1667, 0.0687], ["Si", 0.1667, 0.5, 0.11], ["Si", 0.3333, 0.8333, 0.11], ["Si", 0.1667, 1.0, 0.11], ["Si", 0.3333, 0.3333, 0.11], ["Si", 0.5, 0.6667, 0.11], ["Si", 0.5, 0.1667, 0.11], ["Si", 0.6667, 0.5, 0.11], ["Si", 0.8333, 0.8333, 0.11], ["Si", 0.6667, 1.0, 0.11], ["Si", 0.8333, 0.3333, 0.11], ["Si", 0.0, 0.6667, 0.11], ["Si", 0.0, 0.1667, 0.11], ["C", 0.1667, 0.6667, 0.1238], ["C", 0.3333, 0.0, 0.1238], ["C", 0.1667, 0.1667, 0.1238], ["C", 0.3333, 0.5, 0.1238], ["C", 0.5, 0.8333, 0.1238], ["C", 0.5, 0.3333, 0.1238], ["C", 0.6667, 0.6667, 0.1238], ["C", 0.8333, 0.0, 0.1238], ["C", 0.6667, 0.1667, 0.1238], ["C", 0.8333, 0.5, 0.1238], ["C", 0.0, 0.8333, 0.1238], ["C", 0.0, 0.3333, 0.1238], ["Si", 0.1667, 0.6667, 0.1651], ["Si", 0.3333, 0.0, 0.1651], ["Si", 0.1667, 0.1667, 0.1651], ["Si", 0.3333, 0.5, 0.1651], ["Si", 0.5, 0.8333, 0.1651], ["Si", 0.5, 0.3333, 0.1651], ["Si", 0.6667, 0.6667, 0.1651], ["Si", 0.8333, 0.0, 0.1651], ["Si", 0.6667, 0.1667, 0.1651], ["Si", 0.8333, 0.5, 0.1651], ["Si", 0.0, 0.8333, 0.1651], ["Si", 0.0, 0.3333, 0.1651], ["C", 1.0, 0.5, 0.1787], ["C", 0.1667, 0.8333, 0.1787], ["C", 0.0, 0.0, 0.1787], ["C", 0.1667, 0.3333, 0.1787], ["C", 0.3333, 0.6667, 0.1787], ["C", 0.3333, 0.1667, 0.1787], ["C", 0.5, 0.5, 0.1787], ["C", 0.6667, 0.8333, 0.1787], ["C", 0.5, 1.0, 0.1787], ["C", 0.6667, 0.3333, 0.1787], ["C", 0.8333, 0.6667, 0.1787], ["C", 0.8333, 0.1667, 0.1787], ["Si", 1.0, 0.5, 0.2201], ["Si", 0.1667, 0.8333, 0.2201], ["Si", 0.0, 0.0, 0.2201], ["Si", 0.1667, 0.3333, 0.2201], ["Si", 0.3333, 0.6667, 0.2201], ["Si", 0.3333, 0.1667, 0.2201], ["Si", 0.5, 0.5, 0.2201], ["Si", 0.6667, 0.8333, 0.2201], ["Si", 0.5, 1.0, 0.2201], ["Si", 0.6667, 0.3333, 0.2201], ["Si", 0.8333, 0.6667, 0.2201], ["Si", 0.8333, 0.1667, 0.2201], ["C", 0.1667, 0.6667, 0.2339], ["C", 0.3333, 0.0, 0.2339], ["C", 0.1667, 0.1667, 0.2339], ["C", 0.3333, 0.5, 0.2339], ["C", 0.5, 0.8333, 0.2339], ["C", 0.5, 0.3333, 0.2339], ["C", 0.6667, 0.6667, 0.2339], ["C", 0.8333, 0.0, 0.2339], ["C", 0.6667, 0.1667, 0.2339], ["C", 0.8333, 0.5, 0.2339], ["C", 0.0, 0.8333, 0.2339], ["C", 0.0, 0.3333, 0.2339], ["H", 0.1667, 0.6667, 0.2572], ["H", 0.3333, 0.0, 0.2572], ["H", 0.1667, 0.1667, 0.2572], ["H", 0.3333, 0.5, 0.2572], ["H", 0.5, 0.8333, 0.2572], ["H", 0.5, 0.3333, 0.2572], ["H", 0.6667, 0.6667, 0.2572], ["H", 0.8333, 0.0, 0.2572], ["H", 0.6667, 0.1667, 0.2572], ["H", 0.8333, 0.5, 0.2572], ["H", 0.0, 0.8333, 0.2572], ["H", 0.0, 0.3333, 0.2572], ["O", 0.2879, 0.3356, 0.6884], ["Ti", 0.1764, 0.051, 0.8943], ["Ti", 0.8235, 0.9882, 0.9475], ["O", 0.6589, 0.3494, 0.963], ["O", 0.5745, 0.5151, 0.8512], ["O", 0.6228, 0.8014, 0.635], ["O", 0.2882, 0.6131, 0.685], ["O", 0.437, 0.5528, 0.8101], ["Ti", 0.6585, 0.581, 0.7562], ["O", 0.6906, 0.7556, 0.8256], ["O", 0.1107, 0.118, 0.926], ["O", 0.7822, 0.9983, 0.7851], ["O", 0.8351, 0.6751, 0.6348], ["O", 0.6415, 0.9848, 0.7407], ["Ti", 0.5229, 0.0021, 0.7133], ["Ti", 0.1957, 0.5805, 0.9353], ["O", 0.8954, 0.0271, 0.7354], ["Ti", 0.3416, 0.5018, 0.7123], ["O", 0.5206, 0.8693, 0.8158], ["O", 0.675, 0.177, 0.6789], ["O", 0.1352, 0.4024, 0.7271], ["P", 0.9976, 0.3547, 0.7098], ["O", 0.3099, 0.4688, 0.8614], ["O", 0.1586, 0.263, 0.8152], ["P", 0.2782, 0.7611, 0.7505], ["O", 0.8067, 0.1689, 0.6339], ["O", 0.6709, 0.8441, 0.9657], ["O", 0.6738, 0.9785, 0.8621], ["O", 0.6701, 0.4431, 0.6845], ["O", 0.9666, 0.9755, 0.9665], ["P", 0.7476, 0.9414, 0.7539], ["O", 0.32, 0.035, 0.9099], ["Ti", 0.1391, 0.6312, 0.6628], ["O", 0.0253, 0.7437, 0.8014], ["O", 0.0733, 0.7334, 0.6834], ["O", 0.0377, 0.4687, 0.8978], ["O", 0.6192, 0.5394, 0.9094], ["P", 0.6207, 0.8954, 0.8918], ["O", 0.1434, 0.8085, 0.6346], ["O", 0.9285, 0.0523, 0.8359], ["O", 0.1979, 0.86, 0.9632], ["O", 0.521, 0.9315, 0.9082], ["Ti", 0.987, 0.8194, 0.6627], ["P", 0.2465, 0.2411, 0.9423], ["O", 0.0079, 0.4567, 0.6859], ["Ti", 0.4742, 0.738, 0.664], ["O", 0.1508, 0.3083, 0.6352], ["P", 0.0258, 0.7771, 0.7674], ["Ti", 0.1896, 0.2016, 0.6605], ["O", 0.11, 0.6919, 0.7539], ["O", 0.5279, 0.6252, 0.6863], ["O", 0.0365, 0.6402, 0.858], ["O", 0.0183, 0.5138, 0.6335], ["Ti", 0.6946, 0.3374, 0.7134], ["O", 0.5315, 0.5038, 0.6349], ["Ti", 0.6667, 0.5893, 0.6662], ["P", 0.5846, 0.584, 0.8225], ["O", 0.1887, 0.3233, 0.962], ["Ti", 0.4563, 0.5324, 0.8933], ["O", 0.0362, 0.5076, 0.9623], ["P", 0.9094, 0.0413, 0.7001], ["P", 0.6723, 0.1724, 0.6463], ["O", 0.4756, 0.5099, 0.7387], ["Ti", 0.3476, 0.9132, 0.9349], ["O", 0.3164, 0.1775, 0.6368], ["O", 0.3512, 0.3176, 0.9178], ["O", 0.6785, 0.4322, 0.7435], ["O", 0.0721, 0.8903, 0.8728], ["O", 0.1074, 0.9306, 0.7598], ["O", 0.4889, 0.0007, 0.9638], ["O", 0.3129, 0.177, 0.964], ["O", 0.687, 0.7809, 0.752], ["O", 0.3272, 0.5415, 0.9161], ["O", 0.8597, 0.3147, 0.7272], ["Ti", 0.1083, 0.8384, 0.8363], ["O", 0.3229, 0.6847, 0.6342], ["O", 0.6733, 0.3083, 0.6333], ["O", 0.3362, 0.8853, 0.7285], ["O", 0.8274, 0.7414, 0.6844], ["O", 0.4843, 0.8923, 0.681], ["O", 0.1695, 0.1674, 0.8639], ["O", 0.2305, 0.7384, 0.9162], ["O", 0.33, 0.6737, 0.9646], ["Ti", 0.7253, 0.9378, 0.8258], ["O", 0.3024, 0.8855, 0.8327], ["O", 0.534, 0.0383, 0.6335], ["O", 0.8354, 0.1482, 0.964], ["O", 0.2616, 0.6473, 0.8171], ["O", 0.8724, 0.6862, 0.7564], ["O", 0.6515, 0.5442, 0.7967], ["O", 0.1299, 0.012, 0.8207], ["O", 0.0213, 0.9928, 0.6357], ["O", 0.8142, 0.655, 0.9639], ["O", 0.9723, 0.2094, 0.6935], ["P", 0.0945, 0.1243, 0.8337], ["O", 0.5109, 0.5049, 0.966], ["O", 0.7662, 0.9554, 0.687], ["Ti", 0.6574, 0.5066, 0.9459], ["Ti", 0.2506, 0.4626, 0.8272], ["O", 0.3393, 0.8484, 0.7806], ["O", 0.04, 0.0265, 0.6895], ["O", 0.5291, 0.1701, 0.7212], ["O", 0.3278, 0.6557, 0.7456], ["P", 0.0414, 0.5094, 0.867], ["P", 0.3602, 0.8083, 0.8126], ["O", 0.0442, 0.4151, 0.8433], ["O", 0.5524, 0.7342, 0.8841], ["O", 0.7663, 0.9443, 0.9084]]}, "definitions": "The barrier for holes is the channel's valence edge less the insulator's, and that for electrons is the insulator's conduction edge less the channel's. By our own rule, the glass's valence edge passes over one filled level for every 20 anions, which in oxides usually puts it 0.2 to 0.7 eV under the highest, and with nitrogen can put it further. Its conduction edge passes over up to as many empty levels that are spread over fewer than ten atoms.", "run_times": ["r²SCAN and HSE06 on the channel's crystal (8 atoms): 8 s on 16 vCPUs (Intel Xeon).", "melt, quench and vibrations of the glass with PET-MAD, 6 runs (112 atoms): 2,794 to 4,199 s each on 4 vCPUs (AMD EPYC).", "r²SCAN relaxation of the glass in the DFT code, 6 runs (112 atoms): 216 to 617 s each on 16 vCPUs (AMD EPYC, Intel Xeon).", "levels of the glass in the DFT code, once with HSE06 and twice with dielectric-dependent PBE0, 6 runs (112 atoms): 343 to 1,052 s each on 16 vCPUs (AMD EPYC, Intel Xeon).", "melt and quench of the insulator on the channel with PET-MAD, 10 runs (276 atoms): 837 to 1,934 s each on 16 vCPUs (AMD EPYC, Intel Xeon).", "r²SCAN relaxation of the stack in the DFT code, 10 runs (372 atoms): 273 to 814 s each on 16 vCPUs (Intel Xeon)."]}